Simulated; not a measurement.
{"material": "amorphous Si₆₆N₃₄ at 2.445 g/cm³", "family": "covalent amorphous films", "design": {"base": "Si", "second": "N", "second_percent": 34, "third": null, "third_percent": 0, "fourth": null, "fourth_percent": 0, "packing": 92}, "nominal_atomic_percent": {"N": 34.0, "Si": 66.0}, "method": "One cell of this glass, which learned potentials quenched from the melt and DFT then relaxed. One cell's values scatter about the glass's. Springs hindered gas molecules from forming while it was hot, and where there is Si they also hinder any O from bonding to C or H. The density is an input. So fast a quench leaves far more dangling bonds than a real film has, and the composition may really crystallise or unmix. VASP then calculated the cells in r²SCAN+rVV10 at one k-point, without spin. A cell counts as relaxed if no force is over 0.15 eV/Å. A learned potential proposes how the ions follow a strain or a field, and directions in which it slides are pinned. That can leave one cell's modulus a fifth too high. The moduli are Voigt's averages, an upper bound. Neighbours are counted within 0.4 Å of the sum of their covalent radii but not across four-membered rings, and their means are over the atoms other than hydrogen. The mean bond length averages each kind of bond's median, and leaves out bonds to hydrogen. The formation energy is from the elements' crystals and molecules, whose runs had their own cutoff and k-meshes, with no correction. The electrons' responses are plain r²SCAN's. The spectrum is of independent electrons on a finer mesh, with the empty bands raised by HSE06's shift. The index is at 633 nm, from ε∞ in a finite field, with that spectrum's dispersion. A defect's absorption can pull a cell's index below √ε∞.", "check_against_measurements": {"summary": "Against measurements on deposited films, at their measured densities, this method's mean error, and its root-mean-square error in a change, were: Young's modulus 15% high and 31% (9 cases, and 4 with no value); index 31% high and 76% (10 cases, and 7 with no value); dielectric constant κ 4% low and 23% (13 cases, and 1 with no value). Over amorphous materials of all sorts, they were 1% high and 2% for 50 bond lengths, and 1% high and 13% for 53 coordination numbers. The index did no better than predicting no change. No formation energy or thermal conductivity was compared.", "properties": {"Young's modulus": {"bar": "missed, with an error in a change of 31%, against a bar of 22% and 143% for predicting no change", "least_change_taken_as_resolved": "37%"}, "dielectric constant κ": {"bar": "missed, with an error in a change of 23%, against a bar of 15% and 40% for predicting no change", "least_change_taken_as_resolved": "27%"}, "mean bond length": {"bar": "missed, with an error in a change of 2.7% among films, against a bar of 2% and 22% for predicting no change", "least_change_taken_as_resolved": "4%"}, "mean coordination number": {"bar": "missed, with an error in a change of 13% (15% among films), against a bar of 10% and 69% for predicting no change", "least_change_taken_as_resolved": "17%"}}, "failed": {"refractive index": "an error in a change of 76%, against a bar of 3.5% and 18% for predicting no change"}}, "atoms_in_the_cell": {"N": 34, "Si": 66}, "density_g_per_cm3": 2.445, "youngs_modulus_gpa": 159.642, "mean_coordination": 3.66, "mean_bond_length_angstrom": 2.043, "formation_energy_ev_per_atom": -0.409, "pressure_gpa": -4.029, "static_dielectric_constant": 11.611, "refractive_index": 3.254, "bulk_modulus_gpa": 90.054, "shear_modulus_gpa": 66.267, "electronic_dielectric_constant": 8.587, "hse06_gap_between_levels_at_gamma_ev": 0.971, "failures": [], "structure_from_the_learned_potential": {"cubic_cell_side_angstrom": 11.653, "positions_angstrom": {"N": [[1.93, 8.558, 0.304], [1.462, 5.756, 0.364], [0.732, 0.003, 2.95], [0.385, 10.257, 10.356], [9.179, 7.048, 2.35], [10.089, 4.237, 1.742], [9.852, 10.661, 3.553], [6.004, 0.229, 3.35], [0.047, 8.842, 2.436], [2.106, 11.431, 0.478], [2.153, 7.426, 9.575], [11.281, 7.468, 10.73], [7.763, 3.152, 5.802], [4.675, 2.594, 4.714], [8.5, 10.182, 5.841], [0.661, 1.81, 5.6], [0.137, 5.977, 3.028], [3.259, 9.976, 9.955], [0.733, 2.973, 3.087], [8.641, 2.264, 8.306], [4.057, 0.251, 5.28], [5.011, 7.648, 9.8], [2.904, 9.79, 2.513], [3.025, 2.093, 7.057], [1.806, 2.708, 0.466], [10.101, 4.087, 4.513], [2.716, 1.072, 9.812], [5.834, 1.534, 7.214], [7.52, 9.058, 3.581], [10.127, 8.031, 4.637], [9.81, 0.284, 10.232], [10.372, 11.225, 0.897], [10.318, 0.27, 7.317], [3.159, 1.223, 2.664]], "Si": [[1.886, 4.106, 9.01], [2.94, 5.014, 5.575], [9.828, 8.166, 8.017], [10.168, 3.249, 8.049], [4.774, 10.425, 5.879], [5.016, 5.882, 9.627], [1.638, 6.319, 8.31], [10.089, 4.937, 6.121], [6.509, 6.086, 4.704], [8.36, 6.943, 9.464], [6.508, 8.022, 10.674], [3.598, 4.685, 2.255], [9.142, 0.969, 1.565], [8.644, 3.025, 4.298], [5.016, 4.208, 4.06], [1.704, 6.167, 2.13], [9.204, 0.628, 8.666], [7.551, 1.879, 6.939], [5.49, 11.569, 7.916], [7.438, 10.735, 8.708], [1.993, 1.807, 8.409], [6.071, 7.489, 6.626], [10.073, 6.18, 10.808], [1.307, 7.229, 11.065], [6.697, 0.995, 1.909], [6.038, 10.086, 3.769], [1.25, 4.17, 11.246], [10.893, 7.243, 6.045], [7.493, 7.433, 2.885], [1.729, 7.043, 6.141], [9.032, 9.431, 4.413], [5.786, 7.442, 1.194], [9.283, 10.475, 11.182], [7.908, 9.124, 7.114], [2.286, 11.416, 2.22], [11.129, 10.511, 2.465], [9.199, 5.705, 1.242], [1.814, 3.025, 6.17], [4.05, 11.541, 9.858], [11.144, 4.296, 3.111], [1.948, 10.022, 11.077], [8.998, 0.162, 6.11], [11.348, 0.116, 10.968], [1.717, 1.231, 11.233], [3.792, 8.433, 6.794], [5.324, 11.398, 0.33], [5.106, 5.291, 0.372], [7.026, 10.248, 10.929], [10.681, 3.936, 10.335], [7.315, 4.42, 0.744], [4.509, 1.073, 3.832], [6.873, 3.297, 2.681], [11.572, 1.497, 7.209], [1.75, 8.531, 2.012], [7.76, 4.857, 6.244], [4.632, 9.534, 1.931], [10.796, 9.014, 10.059], [2.27, 2.753, 2.175], [4.441, 1.717, 6.195], [10.732, 7.453, 3.091], [3.572, 8.434, 9.202], [0.214, 1.472, 3.929], [9.636, 0.842, 3.901], [6.849, 5.771, 8.18], [9.397, 3.123, 0.541], [3.642, 5.126, 7.897]]}}, "structure_relaxed_by_dft": {"cubic_cell_side_angstrom": 11.653, "positions_angstrom": {"N": [[1.932, 8.551, 0.306], [1.463, 5.757, 0.374], [0.719, 0.005, 2.94], [0.382, 10.255, 10.394], [9.17, 7.051, 2.382], [10.07, 4.243, 1.754], [9.827, 10.633, 3.527], [6.019, 0.227, 3.337], [0.058, 8.843, 2.443], [2.138, 11.43, 0.482], [2.198, 7.408, 9.586], [11.298, 7.469, 10.721], [7.788, 3.153, 5.794], [4.676, 2.608, 4.694], [8.46, 10.178, 5.847], [0.631, 1.827, 5.582], [0.135, 5.993, 3.02], [3.257, 9.98, 9.953], [0.707, 2.971, 3.092], [8.632, 2.266, 8.299], [4.103, 0.255, 5.273], [5.03, 7.666, 9.787], [2.914, 9.787, 2.499], [3.005, 2.055, 7.012], [1.814, 2.708, 0.476], [10.082, 4.181, 4.522], [2.688, 1.063, 9.797], [5.845, 1.533, 7.207], [7.503, 9.061, 3.58], [10.119, 8.043, 4.661], [9.822, 0.272, 10.214], [10.359, 11.229, 0.882], [10.299, 0.274, 7.291], [3.157, 1.228, 2.673]], "Si": [[1.821, 4.081, 9.038], [2.91, 5.045, 5.697], [9.81, 8.218, 8.04], [10.146, 3.28, 8.047], [4.767, 10.41, 5.861], [5.019, 5.882, 9.612], [1.84, 6.269, 8.304], [10.066, 4.964, 6.14], [6.504, 6.082, 4.718], [8.392, 6.935, 9.475], [6.54, 8.019, 10.658], [3.59, 4.686, 2.282], [9.144, 0.971, 1.559], [8.7, 3.023, 4.28], [5.099, 4.193, 3.998], [1.691, 6.155, 2.131], [9.201, 0.627, 8.657], [7.569, 1.864, 6.912], [5.498, 11.575, 7.907], [7.431, 10.741, 8.733], [1.986, 1.821, 8.389], [6.047, 7.482, 6.652], [10.091, 6.18, 10.827], [1.323, 7.221, 11.056], [6.71, 1.0, 1.885], [6.037, 10.091, 3.743], [1.24, 4.171, 11.245], [10.855, 7.26, 6.081], [7.481, 7.431, 2.905], [1.685, 7.059, 6.159], [9.016, 9.44, 4.41], [5.804, 7.435, 1.173], [9.275, 10.472, 11.174], [7.879, 9.135, 7.129], [2.283, 11.418, 2.226], [11.11, 10.505, 2.469], [9.202, 5.725, 1.251], [1.886, 2.976, 6.007], [4.03, 11.547, 9.837], [11.124, 4.317, 3.126], [1.951, 10.019, 11.089], [8.996, 0.16, 6.055], [11.346, 0.126, 10.982], [1.724, 1.228, 11.251], [3.762, 8.441, 6.807], [5.304, 11.405, 0.313], [5.094, 5.287, 0.378], [7.017, 10.234, 10.959], [10.666, 3.942, 10.329], [7.307, 4.466, 0.772], [4.522, 1.076, 3.814], [6.918, 3.303, 2.7], [11.542, 1.505, 7.199], [1.753, 8.527, 2.014], [7.745, 4.852, 6.255], [4.63, 9.52, 1.902], [10.8, 9.023, 10.06], [2.256, 2.757, 2.196], [4.46, 1.732, 6.183], [10.729, 7.467, 3.11], [3.583, 8.442, 9.209], [0.154, 1.466, 3.914], [9.587, 0.863, 3.903], [6.874, 5.771, 8.203], [9.392, 3.123, 0.533], [3.712, 4.876, 7.986]]}}, "run_times": ["melt and quenches on learned NEPs in LAMMPS, and an anneal on PET-MAD-S 1.6, 6 runs (100 atoms): 4,116 to 6,666 s each on 4 vCPUs (AMD EPYC).", "r²SCAN+rVV10 relaxation in VASP, 6 runs (100 atoms): 488 to 1,319 s each on 16 vCPUs (AMD EPYC, Intel Xeon).", "r²SCAN response to a field in VASP, with no result, 2 runs: 90 to 6,215 s each on 16 vCPUs (AMD EPYC, Intel Xeon).", "r²SCAN+rVV10 elastic constants in VASP, 6 runs (100 atoms): 1,020 to 1,833 s each on 16 vCPUs (AMD EPYC, Intel Xeon).", "HSE06 levels in VASP, 4 runs (100 atoms): 106 to 225 s each on 16 vCPUs (AMD EPYC, Intel Xeon).", "r²SCAN optical spectrum in VASP, 4 runs (100 atoms): 484 to 1,356 s each on 16 vCPUs (AMD EPYC, Intel Xeon).", "r²SCAN response to a field in VASP, 2 runs (100 atoms): 1,411 to 1,719 s each on 16 vCPUs (AMD EPYC, Intel Xeon).", "r²SCAN+rVV10 force constants in VASP, 2 runs (100 atoms): 557 to 748 s each on 16 vCPUs (AMD EPYC)."]}